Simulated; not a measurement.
{"formula": "La4SbPTe2", "space_group": "P2/m", "property": "Bader charges", "method": {"name": "r²SCAN+rVV10, with Bader's analysis of the density", "program": "our DFT code", "known_error": "In our tests on over 100 crystals, our DFT code's and VASP's mean charges of an element differed by 0.01 e in the median, and by about 0.3 e at most, in perchlorates, where our DFT code's match a calculation with all the electrons."}, "notes": ["A Bader charge is not an oxidation state: in a salt it's usually smaller, and in an alloy it also counts how the atoms share the space.", "Our own script averages the atoms' charges, and gives any maximum of the density on a bond between two like atoms of a non-metal or metalloid to those atoms.", "Electrons between the atoms, as in an electride, count as an atom's unless the density has a maximum there.", "The values leave out spin–orbit coupling."], "structure": {"cell": {"a": 7.797, "b": 4.474, "c": 7.88, "beta": 109.15}, "sites": [["La", "2m", 0.2712, 0, 0.7759], ["La", "2n", 0.258, 0.5, 0.2324], ["Sb", "1a", 0, 0, 0], ["P", "1e", 0.5, 0.5, 0], ["Te", "1f", 0, 0.5, 0.5], ["Te", "1g", 0.5, 0, 0.5]], "relaxed_in": "r²SCAN+rVV10", "starting_structure": "a calculated one from the Alexandria database"}, "values": {"mean_charges_e": {"La": 1.58, "Sb": -1.69, "P": -1.89, "Te": -1.37}, "mean_basin_volumes_Å3": {"La": 24.1, "Sb": 42.2, "P": 34.8, "Te": 43.2}}, "ground_state": {"method": "r²SCAN+rVV10", "program": "our DFT code", "energy_above_hull_meV_per_atom": 22, "magnetic_order": "none"}, "run_times": {"this_property": ["Our DFT code, r²SCAN+rVV10 single point with Bader charges (8 atoms, 336 k-points): 18 s on 16 vCPUs (AMD EPYC)."]}}